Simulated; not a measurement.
{"formula": "TbN", "space_group": "Fm-3m", "property": "relaxed structure and ground state", "method": {"name": "revPBE", "program": "our DFT code", "in_general": "The crystal is relaxed with density functional theory in our DFT code, a plane-wave PAW code, using revPBE, a GGA functional, with spin. DFT starts from a learned potential's guess (PET-MAD or PET-OMat) where that lies near the starting structure, and from the starting structure too where the guess goes far. A few collinear magnetic orders are tried wherever a moment survives, and the relaxation keeps the starting symmetry unless such an order lowers it. All this is at 0 K, for perfectly ordered crystals, without zero-point energy, spin–orbit coupling, a Hubbard U or long-range dispersion forces.", "caveats": ["Holding 4f in the core can leave false steps in formation energy against La and Lu, which keep it in the valence. We haven't measured them in revPBE. A frozen 4f shell overstates the lanthanides' contraction. In our r²SCAN tests against measured cells, insulators' volumes were typically 2% too large with Pr or Nd and 1 to 2% too small with Dy to Tm, against 0.5% too large with Y, La or Lu.", "Our PAW files hold the 4f electrons of Tb in the core, as those of a trivalent ion, so its 4f moments and levels are left out unless a method treats that shell by name."]}, "notes": ["Tb is calculated as trivalent, with its 4f electrons held in the core, so their moment and levels are left out. Its PAW file is pslibrary's, regenerated by Quantum ESPRESSO 7.5's atomic code with an added f projector that was set by agreement with VASP.", "Holding 4f in the core can leave false steps in formation energy against La and Lu, which keep it in the valence. We haven't measured them in revPBE. A frozen 4f shell overstates the lanthanides' contraction. In our r²SCAN tests against measured cells, insulators' volumes were typically 2% too large with Pr or Nd and 1 to 2% too small with Dy to Tm, against 0.5% too large with Y, La or Lu."], "values": {"volume_Å3_per_atom": 15.37, "density_g_per_cm3": 9.34, "formation_energy_eV_per_atom": -1.489, "band_gap_eV": 0.07, "least_direct_gap_eV": 0.4, "magnetic_order_without_4f_moments": "none"}, "structure": {"cell": {"a": 4.973}, "sites": [["Tb", "4a", 0, 0, 0], ["N", "4b", 0.5, 0.5, 0.5]], "relaxed_in": "revPBE", "starting_structure": "a measured one from the Crystallography Open Database", "before_relaxation": {"space_group": "Fm-3m", "cell": {"a": 4.933}, "sites": [["Tb", "4a", 0, 0, 0], ["N", "4b", 0.5, 0.5, 0.5]]}}, "measured": ["Measured at an unlisted temperature: a = 4.933 Å (Wyckoff, Crystal Structures, volume 1, 1963; COD 9008735). The relaxed volume is 2.5% larger."], "notes_on_the_results": {"notes": ["Relaxed TbN: space group Fm-3m, 2 atoms in the primitive cell, 15.37 Å³ per atom, 9.34 g/cm³", "Neighbours: Tb has 6 N at 2.49 Å and 12 Tb at 3.52 Å [TbN₆ octahedron]. N has 6 Tb at 2.49 Å.", "Formation energy: −1.489 eV per atom, from hcp Tb (space group P6_3/mmc) and N₂ molecules.", "Magnetism: no moments. No lower state came from starting with parallel spins. Tb's 4f moment is left out, since its 4f electrons are held in the core.", "Band gap (revPBE): 0.07 eV, indirect, from Γ to X. The least direct gap is 0.40 eV, at X."]}, "run_times": {"this_calculation": ["Our DFT code, revPBE single point, 4 runs (2 atoms): from 2 s (7×7×7 k-mesh, spin-polarised) to 5 s (12×12×12 k-mesh, spin-polarised, light settings) on 4 vCPUs (Intel Xeon), summing to 14 s.", "Our DFT code, revPBE relaxation, 2 runs (2 atoms): 11 s (15×15×15 k-mesh, 5 steps) and 15 s (19×19×19 k-mesh, 4 steps) on 4 vCPUs (Intel Xeon).", "Our DFT code, revPBE single point with band energies, 3 runs (2 atoms, 11×11×11 k-mesh): from 1 s (bands at 3 k-points) to 5 s (bands at 233 k-points) on 4 vCPUs, summing to 8 s.", "Together these used 3.2 vCPU-minutes."]}}